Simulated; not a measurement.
{"formula": "Ir3GaAl2", "space_group": "P4/mmm", "property": "plasma frequency and Fermi velocity", "method": {"name": "r²SCAN", "program": "The DFT code and BoltzTraP2 26.3.1", "known_error": "In our tests on 28 metals, its plasma frequencies missed the measured ones by 13% in the median and were mostly too high, most of all in the magnets Fe and FeSn, at 1.7 and 2.6 times the measured."}, "notes": ["BoltzTraP2 interpolated the bands from 11088 irreducible k-points. The sums over the Fermi surface are at 300 K, without spin–orbit coupling. The plasma frequency is Drude's, unscreened. All electrons are taken to have one mean free path λ, which isn't calculated. Correlations that make electrons heavier are left out."], "values": {"plasma_frequency_eV": 4.23, "rms_fermi_velocity_1e5_m_per_s": 6.61, "resistivity_times_mean_free_path_1e-16_ohm_m2": 22.8}, "structure": {"cell": {"a": 3.004, "c": 9.006}, "sites": [["Ir", "1a", 0, 0, 0], ["Ir", "2g", 0, 0, 0.3314], ["Ga", "1d", 0.5, 0.5, 0.5], ["Al", "2h", 0.5, 0.5, 0.1656]], "relaxed_in": "r²SCAN", "starting_structure": "a calculated one from the Alexandria database"}, "ground_state": {"method": "r²SCAN", "program": "dft", "energy_above_hull_meV_per_atom": 8, "magnetic_order": "none"}, "notes_on_the_results": {"notes": ["On their own k-mesh, these sums have 0.21 states per eV and atom at the Fermi level.", "The resistivity times λ is 22.4 × 10⁻¹⁶ Ω m² in the ab plane and 23.6 along c, with a harmonic mean of 22.8."]}, "run_times": {"this_property": ["r²SCAN single point with band energies, 7 runs (6 atoms, 486 k-points): from 8 s (bands at 98 k-points) to 17 s (bands at 320 k-points) on 4 vCPUs (AMD EPYC), summing to 90 s.", "r²SCAN single point with band energies, 11 runs (6 atoms, 486 k-points): from 11 s (bands at 1,848 k-points) to 19 s (bands at 1,380 k-points) on 16 vCPUs (AMD EPYC), summing to 2.6 min.", "BoltzTraP2, band interpolation and Boltzmann transport, 4 runs (6 atoms, 7 bands): from 16 s (234 irreducible k-points) to 35 s (1,496 irreducible k-points) on 4 vCPUs (AMD EPYC), summing to 1.7 min.", "BoltzTraP2, band interpolation and Boltzmann transport, 2 runs (6 atoms, 7 bands): 2.1 min (4,140 irreducible k-points) and 14 min (11,088 irreducible k-points) on 32 vCPUs (AMD EPYC).", "Together these used 9.3 vCPU-hours."]}}